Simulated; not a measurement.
{"formula": "La4RhAgAu2", "space_group": "R-3m", "property": "plasma frequency and Fermi velocity", "method": {"name": "r²SCAN", "program": "The DFT code and BoltzTraP2 26.3.1", "known_error": "In our tests on 28 metals, its plasma frequencies missed the measured ones by 13% in the median and were mostly too high, most of all in the magnets Fe and FeSn, at 1.7 and 2.6 times the measured."}, "notes": ["BoltzTraP2 interpolated the bands from 826 irreducible k-points. The sums over the Fermi surface are at 300 K, without spin–orbit coupling. The plasma frequency is Drude's, unscreened. All electrons are taken to have one mean free path λ, which isn't calculated. Correlations that make electrons heavier are left out."], "structure": {"cell": {"a": 5.313, "c": 25.516}, "sites": [["La", "6c", 0, 0, 0.1165], ["La", "6c", 0, 0, 0.3672], ["Rh", "3a", 0, 0, 0], ["Ag", "3b", 0, 0, 0.5], ["Au", "6c", 0, 0, 0.2395]], "relaxed_in": "r²SCAN", "starting_structure": "a calculated one from the Alexandria database"}, "values": {"plasma_frequency_eV": 4.1, "rms_fermi_velocity_1e5_m_per_s": 4.44, "resistivity_times_mean_free_path_1e-16_ohm_m2": 13.9, "lowest_plasma_frequency_eV": 3.89, "highest_plasma_frequency_eV": 4.19, "resistivity_times_mean_free_path_along_best_axis_1e-16_ohm_m2": 13.3, "resistivity_times_mean_free_path_along_worst_axis_1e-16_ohm_m2": 15.3}, "ground_state": {"method": "r²SCAN", "program": "dft", "energy_above_hull_meV_per_atom": 66, "magnetic_order": "none"}, "notes_on_the_results": {"notes": ["The plasma frequency is 4.19 eV in the ab plane and 3.89 along c, with a root mean square of 4.10. On their own k-mesh, these sums have 0.85 states per eV and atom at the Fermi level.", "The resistivity times λ is 13.3 × 10⁻¹⁶ Ω m² in the ab plane and 15.3 along c, with a harmonic mean of 13.9."]}, "run_times": {"this_property": ["r²SCAN single point with band energies (8 atoms, 256 k-points, bands at 48 k-points): 17 s on 4 vCPUs (AMD EPYC).", "r²SCAN single point with band energies, 6 runs (8 atoms, 256 k-points): from 9 s (bands at 132 k-points) to 26 s (bands at 826 k-points) on 16 vCPUs (AMD EPYC), summing to 1.7 min.", "BoltzTraP2, band interpolation and Boltzmann transport, 4 runs (8 atoms, 6 bands): from 4 s (48 irreducible k-points) to 7 s (826 irreducible k-points) on 4 vCPUs (AMD EPYC), summing to 20 s.", "Together these used 30 vCPU-minutes."]}}